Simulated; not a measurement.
{"formula": "HfFeAs", "space_group": "P4/nmm", "property": "electric field gradients and quadrupole couplings", "method": {"name": "r²SCAN", "program": "dft", "known_error": "In our tests on 74 crystals, none a known magnet or with a U, 83 quadrupole couplings lay typically 10% from the measured ones, but small ones can be far off, and in four salts with nearly degenerate d orbitals Fe's Mössbauer splittings were mostly 1.6 to 3 times too large."}, "notes": ["The gradients are for atoms at rest. Vzz is the tensor's principal value of largest size. A coupling is the size of eQVzz/h, for the isotope's tabulated quadrupole moment Q (Stone, IAEA, INDC(NDS)-0833, 2021).", "Spin–orbit coupling is left out, which can move the gradients at and beside Hf. In our tests it moved some heavy elements' by next to nothing, and Bi's in Bi₂Se₃ by over half.", "The gradients are those of the magnetic state, whose order, uneven filling of the orbitals or slight distortion can give a site a gradient or an asymmetry that the structure's symmetry forbids. Where it makes a site's atoms differ, the largest is given. An NQR line leaves out the hyperfine field of that order, which would split it.", "The remaining notes are on the crystal's structure and ground state.", "r²SCAN puts the magnetic metals Cr, Fe and Co too low in energy beside many of their compounds, so one that has been made can seem unstable, most of all where that element is among its competing phases.", "In square sheets of Fe in tetrahedra, r²SCAN gives moments that are too large, and often a gap. Real crystals with such sheets are mostly metals, with smaller moments or, as in FeSe and LiFeAs, no magnetic order.", "r²SCAN can give a metal moments that are too large, or that the real one lacks, and can choose the wrong order."], "caution": "Some of these results are doubtful; see the notes after them.", "values": {"sites": {"Hf": {"Vzz_1e21_V_per_m2": -5.99, "asymmetry": 0.0, "isotope": "177Hf", "quadrupole_coupling_size_MHz": 488, "highest_NQR_line_MHz": 105}, "Fe": {"Vzz_1e21_V_per_m2": 0.74, "asymmetry": 0.0}, "As": {"Vzz_1e21_V_per_m2": 5.31, "asymmetry": 0.0, "Vzz_axis": "along c (towards a neighbouring Hf)", "isotope": "75As", "quadrupole_coupling_size_MHz": 40.0, "highest_NQR_line_MHz": 20.0}}}, "structure": {"origin_choice": 2, "cell": {"a": 3.68, "c": 6.962}, "sites": [["Hf", "2c", 0.25, 0.25, 0.3583], ["Fe", "2a", 0.75, 0.25, 0], ["As", "2c", 0.25, 0.25, 0.7537]], "relaxed_in": "r²SCAN", "starting_structure": "a calculated one from the Alexandria database"}, "ground_state": {"method": "r²SCAN", "program": "dft", "energy_above_hull_meV_per_atom": 86, "magnetic_order": "antiferromagnetic"}, "notes_on_the_results": {"notes": ["By Löwdin's projections, As's p orbital along the axis of Vzz holds 1.29 electrons, and the two across it 1.31 each on average. These counts move charge from anions to cations, so they compare only between sites with like neighbours, and to about 0.03 electron. In our tests an imbalance of under 0.2 electron followed the gradient poorly.", "At Hf and Fe, a coarser mesh of k-points may change the gradient by up to a quarter, or by 0.04 × 10²¹ V/m² where it is small."]}, "run_times": {"this_property": ["r²SCAN single point with electric field gradients, 2 runs (12 atoms, spin-polarised): 10 s (484 k-points) and 20 s (972 k-points) on 16 vCPUs (AMD EPYC).", "r²SCAN single point (12 atoms, 484 k-points, spin-polarised): 12 s on 16 vCPUs (AMD EPYC).", "Together these used 11 vCPU-minutes."]}}